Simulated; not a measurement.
{"formula": "CuFeSe2", "space_group": "P-42m", "property": "the band gap in LAK, TASK, mTASK or HLE17, semilocal stand-ins for a hybrid", "method": {"name": "a meta-GGA made for gaps, starting from the crystal as relaxed in r²SCAN", "program": "VASP 6.6.1", "settings": {"functional": "TASK"}, "run_in": "TASK", "in_general": "Each meta-GGA is self-consistent on the ground state's structure and magnetic order, without spin–orbit coupling. In our tests against measured gaps, mean errors for s–p semiconductors and wide-gap insulators were: TASK +0.1 and −0.5 eV, mTASK +0.4 and +0.5, LAK −0.2 and −2.4, HLE17 −0.3 and −1.7, and r²SCAN −0.6 and −2.5. All were low for oxides with empty d shells, and TASK averaged −0.7 in oxides and fluorides. VASP gives the levels, and our own scripts find the band edges. Any check in GPAW calls Libxc through a wrapper of our own for LAK and HLE17, and makes some of its PAW files afresh.", "caveats": ["X-rays barely tell Cu from Fe. Here Fe is on two sites in equal numbers, as Mössbauer spectra show. The structure was published in P-42c, but lies within 0.1 Å of one in P-42m with half the cell."]}, "structure": {"cell": {"a": 5.54, "c": 5.595}, "sites": [["Cu", "2e", 0.5, 0, 0], ["Fe", "1a", 0, 0, 0], ["Fe", "1c", 0, 0, 0.5], ["Se", "4n", 0.2474, 0.2474, 0.2536]], "relaxed_in": "r²SCAN", "starting_structure": "a guess, made by exchanging Cu and Fe in an entry of the Crystallography Open Database"}, "values": {"band_gap_in_TASK_in_eV": 0.81, "excess_of_the_least_direct_gap_over_the_band_gap_in_TASK_in_eV": 0.15}, "notes_on_the_results": {"notes": ["Band gap in TASK, by VASP, on the structure and in the magnetic order that r²SCAN gave: 0.81 eV, indirect. The least direct gap is 0.96 eV. That is in the zone of the magnetic cell, which is twice as large as the crystal's primitive cell and folds its bands.", "Band gap in r²SCAN itself, by our DFT code in the ground state: 0.58 eV, indirect.", "Moments within atomic spheres in TASK: Fe 3.50 μB (r²SCAN has 3.18 to 3.29)."]}, "run_times": {"this_calculation": ["VASP, TASK ground state and band-edge search, including its r²SCAN start (16 atoms, 64 k-points, spin-polarised): 2.3 h on 16 vCPUs (AMD EPYC)."]}}